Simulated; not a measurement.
{"formula": "Hg4SiS6", "space_group": "Cc", "property": "band gap", "method": {"name": "HSE06, without phonons or spin–orbit coupling, but for the values that name the coupling", "program": "dft", "known_error": "In our tests on 150 semiconductors to which it gave 1 to 4 eV, HSE06 missed the measured gap by 0.3 eV on average, and was up to about 1 eV too narrow in ionic ones."}, "notes": ["HSE06's band edges were sought on its k-mesh, at points where the ground state's bands lie at or near their edges, and where its own levels pointed to a narrower gap. So a place that symmetry doesn't fix is usually taken from those bands, and is only rough.", "The change that spin–orbit coupling makes to the gap is from HSE06 made self-consistent with it.", "Coordinates of k are in the reciprocal axes of the conventional cell."], "values": {"band_gap_eV": 1.28, "gap_type": "indirect, but nearly direct", "valence_top_at": "near k = (0.11, 0, 0.11)", "conduction_bottom_at": "Γ", "least_direct_gap_eV": 1.3, "least_direct_gap_at": "Γ", "band_gap_with_spin_orbit_eV": 1.27, "least_direct_gap_with_spin_orbit_eV": 1.29}, "structure": {"cell": {"a": 12.466, "b": 7.19, "c": 12.462, "beta": 109.94}, "sites": [["Hg", "4a", 0, 0.0579, 0], ["Hg", "4a", 0.1292, 0.3056, 0.3461], ["Hg", "4a", 0.313, 0.3789, 0.6941], ["Hg", "4a", 0.3334, 0.0953, 0.0076], ["Si", "4a", 0.0612, 0.2324, 0.755], ["S", "4a", 0.1082, 0.4722, 0.6783], ["S", "4a", 0.1323, 0.2696, 0.9353], ["S", "4a", 0.1323, 0.0069, 0.207], ["S", "4a", 0.3187, 0.2548, 0.5051], ["S", "4a", 0.3812, 0.2592, 0.2043], ["S", "4a", 0.4415, 0.2607, 0.8854]], "relaxed_in": "r²SCAN", "starting_structure": "a measured one from the Crystallography Open Database"}, "ground_state": {"method": "r²SCAN", "program": "dft", "energy_above_hull_meV_per_atom": 13, "band_gap_eV": 0.72, "band_gap_with_spin_orbit_eV": 0.7, "magnetic_order": "none"}, "notes_on_the_results": {"notes": ["At their nearest, the two edges' k-points lie 0.10 Å⁻¹ apart."]}, "run_times": {"this_property": ["HSE06 single point with band energies (22 atoms, 32 k-points, bands at 1 k-point): 88 s on 32 vCPUs (AMD EPYC).", "HSE06 single point with band energies (22 atoms, 9 k-points, bands at 1 k-point): 47 s on 16 vCPUs (AMD EPYC).", "HSE06+SOC single point with band energies (22 atoms, 9 k-points, bands at 1 k-point): 3.5 min on 32 vCPUs (AMD EPYC).", "Together these used 2.9 vCPU-hours."]}}